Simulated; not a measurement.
{"formula": "Y3NiPdCuAl3", "space_group": "P-6", "property": "relaxed structure and formation energy", "method": {"name": "r²SCAN", "program": "dft", "known_error": "On alloys and other crystals with few anions or none in our tests, it missed measured formation enthalpies by 0.05 eV per atom and volumes by 1.5% on average. Its competing phases and elements may have used any of our builds. Put on one zero, their energies agreed within 0.13 meV per atom in nine of ten, but about one magnetic run in fifty ended in another state."}, "notes": ["A learned potential took the relaxation's first steps, and DFT finished it. No distortion of lower symmetry was looked for, except any that an order of spins or orbitals brings, so the crystal may be unstable against one.", "The hull is built from a list of measured and predicted phases of these elements, in the same method. Most of those were relaxed by a learned potential and then loosely by DFT, which in a few left the potential's cell as it was.", "In our tests the cohesive energies of 22 transition metals missed by 0.4 eV per atom on average, and a compound carries its elements' errors in proportion.", "The states at the Fermi level are averaged over about 0.1 eV.", "Our list of phases has no other structure of this formula, so none was compared."], "structure": {"cell": {"a": 7.005, "c": 4.025}, "sites": [["Y", "3j", 0.4104, 0.0015, 0], ["Ni", "1a", 0, 0, 0], ["Pd", "1d", "1/3", "2/3", 0.5], ["Cu", "1f", "2/3", "1/3", 0.5], ["Al", "3k", -0.0008, 0.7729, 0.5]], "relaxed_in": "r²SCAN", "before_relaxation": {"source": "a calculated one from the Open Quantum Materials Database", "space_group": "P-6", "cell": {"a": 7.016, "c": 4.037}, "sites": [["Y", "3j", 0.4095, 0.0012, 0], ["Ni", "1a", 0, 0, 0], ["Pd", "1d", "1/3", "2/3", 0.5], ["Cu", "1f", "2/3", "1/3", 0.5], ["Al", "3k", 0, 0.7713, 0.5]]}}, "values": {"formation_energy_eV_per_atom": -0.672, "energy_above_hull_meV_per_atom": 0, "cohesive_energy_eV_per_atom": 4.65, "band_gap_eV": 0.0, "states_at_fermi_level_per_eV_per_atom": 0.65, "unenhanced_sommerfeld_coefficient_mJ_per_K2_per_mol_of_atoms": 1.54, "density_g_per_cm3": 5.6, "volume_Å3_per_atom": 19.0, "magnetic_order": "none", "dimensions_of_bonding": 3, "is_polar": false, "nearest_neighbours_Å": {"Ni–Al": 2.56, "Cu–Al": 2.78, "Pd–Al": 2.79, "Y–Ni": 2.87}, "neighbours": {"Y": "1 Ni at 2.87 Å, 2 Cu at 2.92 Å, 2 Pd at 2.93 Å, 6 Al (2 at 3.19, 2 at 3.21 and 2 at 3.25 Å) and 4 Y (2 at 3.65 and 2 at 3.69 Å)", "Ni": "6 Al at 2.56 Å and 3 Y at 2.87 Å", "Pd": "3 Al at 2.79 Å and 6 Y at 2.93 Å", "Cu": "3 Al at 2.78 Å and 6 Y at 2.92 Å", "Al": "2 Ni at 2.56 Å, 2 Al at 2.75 Å, 1 Cu at 2.78 Å, 1 Pd at 2.79 Å and 6 Y (2 at 3.19, 2 at 3.21 and 2 at 3.25 Å)"}, "lowest_mixture_of_other_formulas": [{"formula": "Y3NiCu2Al3", "space_group": "P-62m", "share_of_atoms": 0.5, "formation_energy_eV_per_atom": -0.523, "structure_is_from": "OQMD"}, {"formula": "Y3NiPd2Al3", "space_group": "P-62m", "share_of_atoms": 0.5, "formation_energy_eV_per_atom": -0.819, "structure_is_from": "our own calculations"}], "energy_above_that_mixture_meV_per_atom": -1}, "notes_on_the_results": {"notes": ["The formation energy is relative to hcp Y (ferromagnetic in r²SCAN, unlike the real metal; the moments lower that metal by about 40 meV per Y atom), ferromagnetic fcc Ni, fcc Pd (ferromagnetic in r²SCAN, unlike the real metal; the moments lower that metal by about 10 meV per Pd atom), fcc Cu and fcc Al.", "No lower state came from starting with parallel spins."]}, "run_times": {"relaxation_and_ground_state": ["The learned potential PET-OMat, first guess at the structure, which DFT may not use (9 atoms): 11 s on 4 vCPUs (AMD EPYC).", "r²SCAN single point, 5 runs (9 atoms): from 11 s (225 k-points, light settings) to 19 s (588 k-points) on 4 vCPUs (AMD EPYC), summing to 72 s.", "r²SCAN relaxation, 2 runs (9 atoms): 12 s (588 k-points, 4 steps) and 14 s (270 k-points, 7 steps) on 16 vCPUs (AMD EPYC).", "r²SCAN single point with band energies (9 atoms, 360 k-points, bands at 174 k-points): 12 s on 16 vCPUs (AMD EPYC).", "Together these used 16 vCPU-minutes."]}}